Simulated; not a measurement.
{"material": "amorphous SiO₂/largely crystalline HfO₂ with an oxide layer of 75% Li and 25% Sr", "family": "dipole layers between amorphous silica and largely crystalline hafnia", "design": {"dopant": "Sr", "codopant": "Li", "share": 75}, "added_cations_1e14_per_cm2": {"Li": 5.44, "Sr": 1.81}, "method": "Learned potentials made this structure. NEP89 quenched the two films, and PET-MAD relaxed them, and then, with every mass set to 25 u, melted the middle of the stack at 5000 K, held it at 3200 K for 4.5 ps, cooled it to 1400 K in 9 ps and then to 100 K, and relaxed it. r²SCAN at 500 eV (PAW, Γ point, dipole correction) then relaxed it for up to 12 steps, towards 0.12 eV/Å. Atoms tagged 0 stayed where the potentials put them, and those tagged 2 moved as one body. The undoped stacks' and crystalline oxides' values were calculated beforehand in the DFT code, with the same PAW files. A threshold shift is the vacuum step of a blank, which is the same stack with a layer of HfO₂, less this stack's.", "check_against_measurements": "This method missed its check: for six elements, differences between mean shifts were 0.32 V off, where 0.25 was allowed and predicting no change gives 0.44. That supports a large change's direction, and not its size. The other quantities are unchecked. No measured shift was compared for Li. Measured with Sr alone, in other stacks: the most negative of five caps of unknown dose (Kirsch et al., Applied Physics Letters, 2008), whose shifts were 0.25 to 0.6 V in size (Sivasubramani et al., VLSI Symposium 2007).", "limits": "There is no silicon channel, gate metal or fixed charge, and the layer was put at the interface by hand. The potentials have no explicit long-range electrostatics. PET-MAD's energies favour large dipoles more than r²SCAN's do, so it probably exaggerates differences between layers. The slab's free faces can set its gap. The melt's height is fixed by an assumed volume for each oxide, which the added thickness mostly repeats.", "note": "This is one small glass. Its step scatters from glass to glass by 0.6 to 1.2 V, depending on the layer, so only the mean of many is a prediction. A state's shares are as the DFT code divides it among the atoms, and another division would give other shares.", "zero_of_the_shifts": "The blank only adds HfO₂ to HfO₂, which should shift nothing, yet its vacuum step lies 0.26 ± 0.05 V from that of the stack with no layer, for an unknown cause. So the zero of these shifts is unsure by about that much, and those from the blank were mostly more negative than the measured ones.", "threshold_shift_of_all_cells_V": {"mean": -1.035, "standard_error": 0.076, "cells": 128, "mean_from_the_stack_with_no_layer": -0.77}, "r2SCAN": {"vacuum_step_hafnia_less_silica_eV": -1.779, "slab_gap_eV": 3.668, "highest_filled_state_shares": {"Si": 0.04, "O": 0.94, "Hf": 0.0, "Li": 0.02, "Sr": 0.0}, "lowest_empty_state_shares": {"Si": 0.0, "O": 0.4, "Hf": 0.6, "Li": 0.0, "Sr": 0.0}, "threshold_shift_V": -0.087, "largest_force_left_eV_per_angstrom": 0.077, "dopants": {"Li": {"effective_coordination_number": 3.13, "oxygen_bond_angstrom": 1.922, "share_of_its_oxygens_on_Si": 0.89, "share_of_its_oxygens_on_Hf": 0.22}, "Sr": {"effective_coordination_number": 5.55, "oxygen_bond_angstrom": 2.553, "share_of_its_oxygens_on_Si": 0.85, "share_of_its_oxygens_on_Hf": 0.31}}, "Si_O_Si_bridges": 40, "oxygens_on_one_Si": 16, "O_O_bonds": 0}, "structure_from_the_learned_potentials": {"cell_angstrom": [10.5, 10.5, 28.0], "elements": "Si O O O O Si O Si O O O O O O O O Si O O O O Si Si O Si Si Si Si O O O O O O O O O Si O O O Si Si O O O Si O Si Si Si Si O O Si O O O O O O O Si Si O O Si Si O Si O O O O O O O Hf O O O O O O Hf Hf Hf Hf Hf Hf Hf O O Hf Hf Hf Hf Hf Hf Hf Hf Hf Hf O O O O O Hf O O O Hf O O Hf O O O O O O O O O O O O O Hf O O Hf O O O O O Hf O O O O O O Li O Li Li Li O O Li Sr Sr O Li", "tags": "0000011001100101111111111000100010000001101111100111010010010100111111102211121211121211122221211111122122122111212211122212221222112222111221121111111111111", "positions_angstrom": [[9.438, 1.567, 7.438], [3.667, 6.087, 7.598], [10.252, 8.343, 5.818], [7.912, 2.169, 7.591], [0.241, 3.894, 8.72], [2.887, 8.336, 13.412], [5.117, 3.727, 10.499], [0.986, 3.529, 7.346], [6.335, 0.138, 7.353], [6.472, 5.585, 11.74], [4.477, 1.275, 11.454], [3.45, 8.221, 9.121], [4.907, 9.695, 5.461], [1.059, 1.453, 11.185], [9.073, 8.654, 8.317], [3.776, 5.675, 11.484], [2.157, 5.816, 11.845], [7.045, 2.099, 11.574], [1.159, 5.493, 10.582], [4.738, 0.148, 13.853], [2.753, 9.784, 12.561], [5.181, 5.308, 10.744], [3.612, 4.58, 15.662], [2.093, 7.414, 12.297], [10.272, 5.052, 9.801], [6.342, 1.71, 7.708], [2.511, 9.424, 8.531], [1.383, 8.343, 6.021], [2.263, 8.129, 14.88], [2.467, 2.821, 7.469], [5.47, 8.047, 7.401], [5.261, 2.635, 6.892], [7.244, 3.604, 17.086], [9.355, 0.16, 6.658], [1.267, 4.969, 6.672], [10.402, 2.577, 6.582], [9.43, 6.233, 9.058], [3.481, 10.419, 5.873], [10.253, 1.352, 8.832], [1.602, 10.127, 9.662], [5.342, 6.334, 9.492], [2.72, 5.62, 6.351], [5.619, 9.226, 13.806], [9.032, 4.713, 10.911], [5.866, 1.666, 9.245], [6.937, 9.448, 12.95], [10.182, 0.536, 15.178], [7.583, 8.795, 6.073], [6.082, 9.27, 6.538], [5.692, 2.204, 10.763], [3.672, 0.665, 12.727], [9.336, 7.734, 9.657], [2.229, 6.995, 5.588], [9.436, 10.491, 10.96], [9.071, 9.065, 6.729], [2.196, 9.582, 5.303], [0.382, 8.686, 17.131], [1.453, 8.596, 7.627], [3.56, 4.339, 5.685], [8.099, 7.386, 10.759], [3.37, 10.364, 7.513], [0.043, 8.116, 10.589], [4.518, 7.212, 8.41], [3.714, 2.834, 6.372], [0.462, 0.495, 13.734], [10.418, 2.931, 12.969], [0.939, 1.751, 12.77], [8.109, 5.969, 11.643], [3.426, 5.998, 16.478], [0.207, 0.524, 10.157], [3.862, 8.632, 17.174], [3.457, 1.497, 5.442], [0.348, 9.958, 20.671], [3.852, 2.185, 20.879], [7.453, 6.42, 16.954], [2.594, 1.838, 13.18], [5.564, 0.84, 18.968], [7.351, 0.712, 22.26], [5.596, 3.611, 19.09], [7.346, 9.958, 20.672], [2.277, 3.636, 15.548], [4.482, 4.658, 14.366], [2.174, 3.574, 18.854], [5.598, 7.119, 22.69], [7.315, 5.022, 18.542], [3.85, 0.711, 22.258], [8.871, 2.38, 17.261], [7.382, 10.257, 18.633], [2.094, 7.589, 16.964], [2.099, 8.55, 21.155], [9.099, 3.303, 21.175], [9.097, 4.677, 22.644], [2.1, 1.862, 22.695], [9.169, 7.532, 17.434], [5.599, 8.549, 21.155], [0.434, 10.126, 18.537], [2.052, 2.287, 17.163], [5.593, 2.248, 17.543], [5.829, 7.791, 17.139], [3.792, 5.056, 18.601], [3.798, 10.172, 18.551], [7.348, 5.969, 22.27], [3.848, 5.969, 22.269], [5.693, 8.845, 18.938], [9.098, 7.118, 22.69], [5.597, 9.923, 22.622], [7.153, 1.054, 16.994], [2.097, 4.677, 22.644], [5.6, 3.301, 21.176], [4.517, 8.041, 13.309], [7.558, 8.895, 17.193], [2.04, 0.864, 18.726], [0.348, 5.968, 22.268], [3.877, 1.2, 17.04], [3.847, 4.709, 20.69], [0.35, 0.712, 22.258], [9.28, 1.888, 15.366], [9.306, 9.706, 15.185], [0.212, 6.191, 16.783], [0.348, 4.71, 20.689], [5.598, 4.677, 22.644], [7.349, 4.711, 20.689], [2.113, 8.839, 18.984], [0.349, 2.187, 20.88], [9.102, 9.922, 22.623], [2.098, 7.118, 22.688], [9.212, 0.836, 18.533], [3.849, 7.433, 20.873], [0.348, 7.432, 20.872], [9.099, 8.548, 21.155], [9.135, 6.113, 18.85], [9.004, 3.622, 19.021], [2.101, 3.301, 21.175], [9.1, 1.861, 22.697], [7.348, 7.432, 20.872], [7.351, 2.187, 20.881], [0.202, 3.39, 17.157], [5.468, 6.155, 18.477], [0.336, 4.93, 18.499], [5.602, 1.862, 22.697], [2.1, 9.924, 22.624], [4.252, 3.777, 16.993], [9.163, 8.828, 19.068], [3.844, 9.957, 20.67], [5.938, 8.72, 15.313], [1.684, 8.687, 10.975], [2.076, 6.157, 18.62], [3.103, 3.67, 13.426], [7.525, 9.975, 15.589], [5.14, 6.06, 13.364], [1.837, 4.96, 13.117], [0.757, 0.754, 16.489], [8.764, 2.895, 11.852], [9.336, 8.716, 12.804], [10.434, 4.697, 14.502], [8.752, 6.202, 13.083], [7.59, 0.302, 11.604]]}, "structure_after_r2SCAN": {"cell_angstrom": [10.5, 10.5, 28.0], "elements": "Si O O O O Si O Si O O O O O O O O Si O O O O Si Si O Si Si Si Si O O O O O O O O O Si O O O Si Si O O O Si O Si Si Si Si O O Si O O O O O O O Si Si O O Si Si O Si O O O O O O O Hf O O O O O O Hf Hf Hf Hf Hf Hf Hf O O Hf Hf Hf Hf Hf Hf Hf Hf Hf Hf O O O O O Hf O O O Hf O O Hf O O O O O O O O O O O O O Hf O O Hf O O O O O Hf O O O O O O Li O Li Li Li O O Li Sr Sr O Li", "tags": "0000011001100101111111111000100010000001101111100111010010010100111111102211121211121211122221211111122122122111212211122212221222112222111221121111111111111", "positions_angstrom": [[9.438, 1.567, 7.438], [3.667, 6.087, 7.598], [10.252, 8.343, 5.818], [7.912, 2.169, 7.591], [0.241, 3.894, 8.72], [3.001, 8.528, 13.242], [5.237, 3.82, 10.403], [0.986, 3.529, 7.346], [6.335, 0.138, 7.353], [6.534, 5.666, 11.734], [4.542, 1.438, 11.397], [3.45, 8.221, 9.121], [4.907, 9.695, 5.461], [1.195, 1.615, 11.083], [9.073, 8.654, 8.317], [3.843, 5.732, 11.408], [2.238, 5.94, 11.755], [7.127, 2.226, 11.543], [1.226, 5.564, 10.514], [4.796, 0.329, 13.771], [2.828, 9.972, 12.428], [5.266, 5.381, 10.712], [3.8, 4.939, 15.505], [2.235, 7.554, 12.163], [10.315, 5.083, 9.792], [6.342, 1.71, 7.708], [2.511, 9.424, 8.531], [1.383, 8.343, 6.021], [2.365, 8.391, 14.708], [2.467, 2.821, 7.469], [5.47, 8.047, 7.401], [5.261, 2.635, 6.892], [7.438, 4.024, 16.921], [9.355, 0.16, 6.658], [1.267, 4.969, 6.672], [10.402, 2.577, 6.582], [9.43, 6.233, 9.058], [3.481, 10.419, 5.873], [10.253, 1.352, 8.832], [1.63, 10.165, 9.653], [5.421, 6.388, 9.459], [2.72, 5.62, 6.351], [5.713, 9.444, 13.662], [9.096, 4.794, 10.945], [5.914, 1.67, 9.248], [7.027, 9.666, 12.806], [10.313, 0.823, 15.073], [7.583, 8.795, 6.073], [6.082, 9.27, 6.538], [5.781, 2.307, 10.721], [3.73, 0.849, 12.649], [9.346, 7.742, 9.64], [2.229, 6.995, 5.588], [9.58, 10.611, 11.046], [9.071, 9.065, 6.729], [2.196, 9.582, 5.303], [0.576, 9.061, 16.998], [1.453, 8.596, 7.627], [3.56, 4.339, 5.685], [8.102, 7.448, 10.727], [3.37, 10.364, 7.513], [0.039, 8.14, 10.582], [4.518, 7.212, 8.41], [3.714, 2.834, 6.372], [0.583, 0.71, 13.64], [10.528, 3.13, 12.838], [1.049, 1.952, 12.658], [8.164, 6.059, 11.636], [3.589, 6.375, 16.285], [0.3, 0.618, 10.159], [4.012, 9.058, 17.003], [3.457, 1.497, 5.442], [0.53, 10.443, 20.498], [4.034, 2.67, 20.706], [7.608, 6.828, 16.798], [2.689, 2.047, 13.11], [5.739, 1.289, 18.813], [7.533, 1.197, 22.087], [5.789, 4.053, 18.927], [7.529, 10.443, 20.5], [2.485, 3.968, 15.442], [4.641, 4.933, 14.19], [2.35, 4.015, 18.673], [5.781, 7.604, 22.518], [7.491, 5.452, 18.363], [4.032, 1.196, 22.086], [9.035, 2.78, 17.105], [7.544, 10.69, 18.461], [2.269, 7.975, 16.775], [2.281, 9.034, 20.983], [9.282, 3.788, 21.002], [9.28, 5.162, 22.472], [2.282, 2.347, 22.522], [9.324, 7.967, 17.238], [5.781, 9.034, 20.982], [0.606, 10.533, 18.378], [2.177, 2.664, 17.027], [5.769, 2.676, 17.385], [5.966, 8.183, 17.022], [3.961, 5.477, 18.423], [3.966, 10.611, 18.383], [7.53, 6.454, 22.097], [4.03, 6.454, 22.096], [5.827, 9.3, 18.79], [9.28, 7.603, 22.518], [5.78, 10.408, 22.449], [7.315, 1.466, 16.828], [2.279, 5.162, 22.471], [5.782, 3.786, 21.003], [4.631, 8.246, 13.162], [7.671, 9.301, 17.054], [2.193, 1.3, 18.591], [0.531, 6.453, 22.096], [4.037, 1.641, 16.899], [4.029, 5.194, 20.517], [0.532, 1.197, 22.086], [9.438, 2.197, 15.226], [9.425, 9.993, 15.141], [0.344, 6.572, 16.594], [0.53, 5.195, 20.516], [5.781, 5.162, 22.471], [7.532, 5.196, 20.516], [2.297, 9.293, 18.839], [0.531, 2.672, 20.707], [9.284, 10.406, 22.45], [2.28, 7.603, 22.516], [9.379, 1.269, 18.385], [4.031, 7.918, 20.701], [0.53, 7.917, 20.699], [9.281, 9.033, 20.983], [9.31, 6.569, 18.676], [9.187, 4.073, 18.845], [2.283, 3.786, 21.002], [9.282, 2.346, 22.524], [7.531, 7.917, 20.7], [7.533, 2.672, 20.708], [0.357, 3.788, 16.978], [5.631, 6.586, 18.345], [0.494, 5.369, 18.306], [5.784, 2.346, 22.525], [2.282, 10.409, 22.451], [4.508, 4.233, 16.833], [9.33, 9.274, 18.884], [4.026, 10.442, 20.498], [6.081, 8.955, 15.152], [1.668, 8.752, 10.9], [2.244, 6.592, 18.428], [3.23, 3.889, 13.342], [7.619, 10.336, 15.423], [5.323, 6.319, 13.24], [1.91, 5.156, 13.069], [0.907, 1.099, 16.357], [8.82, 3.027, 11.842], [9.384, 8.856, 12.77], [10.503, 4.893, 14.409], [8.81, 6.356, 13.064], [7.722, 0.454, 11.502]]}, "run_times": ["melt and quench of 2 cells with the learned potential PET-MAD, 64 runs (157 atoms): 3,216 to 5,076 s each on 4 vCPUs (AMD EPYC).", "r²SCAN relaxation, 128 runs (157 atoms): 80 to 782 s each on 16 vCPUs (AMD EPYC, Intel Xeon).", "HSE06 single point, 4 runs (157 atoms): 375 to 654 s each on 16 vCPUs (AMD EPYC)."]}